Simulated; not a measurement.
{"formula": "Zr4Ru5Sn", "space_group": "P4/mmm", "property": "Mössbauer parameters", "of": {"nucleus": "99Ru"}, "method": {"name": "r²SCAN", "program": "dft", "known_error": "In our tests its isomer shifts missed 11 measured ones by 0.06 mm/s on average, of a range of 1.9."}, "notes": ["The parameters are for atoms at rest. Velocities are for the γ ray of 89.4 keV. The coupling is eQVzz, for the excited level's tabulated quadrupole moment Q of +231 mb (Stone, IAEA, INDC(NDS)-0833, 2021). A site's number counts its element's sites in the structure's order.", "The isomer shift is against Ru metal, from the density at the nucleus by a straight line that is fitted to the measured shifts of 11 sites. Four of those are complex ions, which we calculated in salts of our own choice. We haven't compared this nucleus's calculated couplings with measured ones.", "Spin–orbit coupling is left out, which can move the gradients at and beside Sn. In our tests it moved some heavy elements' by next to nothing, and Bi's in Bi₂Se₃ by over half."], "structure": {"cell": {"a": 3.26, "c": 16.122}, "sites": [["Zr", "2g", 0, 0, 0.1007], ["Zr", "2g", 0, 0, 0.3034], ["Ru", "1c", 0.5, 0.5, 0], ["Ru", "2h", 0.5, 0.5, 0.2019], ["Ru", "2h", 0.5, 0.5, 0.4022], ["Sn", "1b", 0, 0, 0.5]], "relaxed_in": "r²SCAN", "starting_structure": "a calculated one from the Alexandria database"}, "values": {"sites": {"Ru1": {"isomer_shift_mm_per_s": -0.05, "quadrupole_coupling_mm_per_s": -0.06, "Vzz_1e21_V_per_m2": -0.76, "asymmetry": 0, "Vzz_axis": "along c"}, "Ru2": {"isomer_shift_mm_per_s": -0.05, "quadrupole_coupling_mm_per_s": -0.02, "Vzz_1e21_V_per_m2": -0.21, "asymmetry": 0, "Vzz_axis": "along c"}, "Ru3": {"isomer_shift_mm_per_s": -0.46, "quadrupole_coupling_mm_per_s": -0.53, "Vzz_1e21_V_per_m2": -6.85, "asymmetry": 0, "Vzz_axis": "along c"}}, "mean_isomer_shift_mm_per_s": -0.22}, "ground_state": {"method": "r²SCAN", "program": "dft", "energy_above_hull_meV_per_atom": 71, "magnetic_order": "none"}, "notes_on_the_results": {"notes": ["At Ru1, a coarser mesh of k-points changes the quadrupole coupling by 0.01 mm/s.", "By Löwdin's projections, Ru1's d orbitals hold 7.43 electrons, and dxy + dx²−y² − (dxz + dyz)/2 − dz² is +0.01, with z along the axis of Vzz; Ru2's d orbitals hold 7.41 electrons, and dxy + dx²−y² − (dxz + dyz)/2 − dz² is +0.02, with z along the axis of Vzz; Ru3's d orbitals hold 7.56 electrons, and dxy + dx²−y² − (dxz + dyz)/2 − dz² is −0.09, with z along the axis of Vzz. These counts move charge from anions to cations, so they compare only between sites with like neighbours, and to about 0.03 electron. A positive imbalance makes Vzz more positive, but uneven p orbitals, which aren't counted, often outweigh it."]}, "run_times": {"this_property": ["r²SCAN single point with electric field gradients, 2 runs (10 atoms): 11 s (1,176 k-points) and 25 s (2,352 k-points) on 16 vCPUs.", "r²SCAN single point (10 atoms, 484 k-points): 21 s on 4 vCPUs (AMD EPYC).", "Together these used 11 vCPU-minutes."]}}